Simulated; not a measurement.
{"formula": "Hf2ZrNi2AuZn3", "space_group": "Amm2", "property": "Mössbauer parameters", "of": {"nucleus": "197Au"}, "method": {"name": "r²SCAN", "program": "dft", "known_error": "Those of linear gold(I) were 11 to 38% too small, and those of square-planar gold(III) up to 1.9 mm/s off, most of all where the measured one is near zero."}, "notes": ["Spin–orbit coupling is left out, which can move the gradients at and beside Hf and Au. In our tests it moved some heavy elements' by next to nothing, and Bi's in Bi₂Se₃ by over half.", "The line was fitted to shifts from −1.47 to +2.45 mm/s, so one outside that range may be further off."], "structure": {"cell": {"a": 3.407, "b": 12.16, "c": 6.989}, "sites": [["Hf", "4d", 0, 0.2045, 0], ["Zr", "2a", 0, 0, 0.3866], ["Ni", "4e", 0.5, 0.1677, 0.2951], ["Au", "2a", 0, 0, 0.7967], ["Zn", "2b", 0.5, 0, 0.0741], ["Zn", "4e", 0.5, 0.14, 0.6569]], "relaxed_in": "r²SCAN", "starting_structure": "a calculated one from the Open Quantum Materials Database"}, "values": {"sites": {"Au": {"isomer_shift_mm_per_s": null, "quadrupole_splitting_mm_per_s": 1.83, "Vzz_1e21_V_per_m2": 17.2, "asymmetry": 0.12, "Vzz_axis": "along a"}}}, "ground_state": {"method": "r²SCAN", "program": "dft", "energy_above_hull_meV_per_atom": 10, "magnetic_order": "none"}, "notes_on_the_results": {"notes": ["The parameters are for atoms at rest. Velocities are for the γ ray of 77.3 keV. The splitting has the sign of eQVzz, for the ground level's tabulated quadrupole moment Q of +547 mb (Stone, IAEA, INDC(NDS)-0833, 2021).", "At Au the isomer shift comes out as +5.41 mm/s.", "By Löwdin's projections in the DFT code, Au's d orbitals hold 9.63 electrons, and dxy + dx²−y² − (dxz + dyz)/2 − dz² is −0.07, with z along the axis of Vzz. These counts move charge from anions to cations, so they compare only between sites with like neighbours, and to about 0.03 electron. A positive imbalance makes Vzz more positive, but uneven p orbitals, which aren't counted, often outweigh it.", "The isomer shift is against a source in Pt, from the density at the nucleus by a straight line that is fitted to the measured shifts of 12 sites. It misses those by nearly a fifth of their range, so the shift isn't given as a value."]}, "run_times": {"this_property": ["r²SCAN single point with electric field gradients (9 atoms, 2,880 k-points): 87 s on 16 vCPUs (Intel Xeon).", "r²SCAN single point with electric field gradients on a coarser k-mesh as a check (9 atoms, 1,344 k-points): 3.0 min on 4 vCPUs (Intel Xeon).", "r²SCAN single point (9 atoms, 600 k-points): 78 s on 4 vCPUs (AMD EPYC).", "Together these used 40 vCPU-minutes."]}}